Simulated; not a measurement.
{"formula": "PbCoOsO6", "space_group": "P312", "property": "electric field gradients and quadrupole couplings", "method": {"name": "r²SCAN+U (U = 2.3 eV on Co)", "program": "dft", "known_error": "These runs use the DFT code's usual PAW data, as the ground state did."}, "notes": ["The gradients are for atoms at rest. Vzz is the tensor's principal value of largest size. A coupling is the size of eQVzz/h, for the isotope's tabulated quadrupole moment Q (Stone, IAEA, INDC(NDS)-0833, 2021).", "Spin–orbit coupling is left out, which can move the gradients at and beside Pb and Os. In our tests it moved some heavy elements' by next to nothing, and Bi's in Bi₂Se₃ by over half.", "We haven't compared a gradient at Pb and Os with measurement, so the known error doesn't cover it.", "The gradients are those of the magnetic state, whose order, uneven filling of the orbitals or slight distortion can give a site a gradient or an asymmetry that the structure's symmetry forbids. Where it makes a site's atoms differ, the largest is given. An NQR line leaves out the hyperfine field of that order, which would split it.", "The gradient at Os depends on how its open d shell is filled, which spin–orbit coupling, left out here, can change. In our tests on four salts of Fe with nearly degenerate d orbitals, the splittings were mostly 1.6 to 3 times too large.", "The remaining notes are on the crystal's structure and ground state.", "The ground state's two gaps alone don't show whether spin–orbit coupling has inverted the bands.", "With spin–orbit coupling a gap in r²SCAN+U is usually too narrow, unless the bands are inverted, so it needn't be nearer the real one than the gap without.", "The magnetic orders were compared without spin–orbit coupling, which is strong on Os, and can change which is lowest.", "r²SCAN+U can choose the wrong magnetic order, or give one to a crystal that really has none."], "caution": "The crystal's structure or ground state is in some doubt; see the notes after the results.", "values": {"sites": {"Pb": {"Vzz_1e21_V_per_m2": -4.69, "asymmetry": 0.0}, "Co": {"Vzz_1e21_V_per_m2": 1.46, "asymmetry": 0.0, "isotope": "59Co", "quadrupole_coupling_size_MHz": 14.8, "highest_NQR_line_MHz": 3.17}, "Os": {"Vzz_1e21_V_per_m2": -17.1, "asymmetry": 0.0, "Vzz_axis": "along c", "isotope": "189Os", "quadrupole_coupling_size_MHz": 355, "highest_NQR_line_MHz": 178}, "O": {"Vzz_1e21_V_per_m2": -5.04, "asymmetry": 0.5, "isotope": "17O", "quadrupole_coupling_size_MHz": 3.12, "highest_NQR_line_MHz": 0.897}}}, "structure": {"cell": {"a": 5.066, "c": 5.149}, "sites": [["Pb", "1a", 0, 0, 0], ["Co", "1d", "1/3", "2/3", 0.5], ["Os", "1f", "2/3", "1/3", 0.5], ["O", "6l", 0.0003, 0.3871, 0.7032]], "relaxed_in": "r²SCAN+U (U = 2.3 eV on Co)", "starting_structure": "a calculated one from the Alexandria database"}, "ground_state": {"method": "r²SCAN+U", "program": "dft", "energy_above_hull_meV_per_atom": 31, "magnetic_order": "antiferromagnetic"}, "notes_on_the_results": {"notes": ["By Löwdin's projections in the DFT code, Os's d orbitals hold 5.53 electrons, and dxy + dx²−y² − (dxz + dyz)/2 − dz² is −0.21, with z along the axis of Vzz. These counts move charge from anions to cations, so they compare only between sites with like neighbours, and to about 0.03 electron. A positive imbalance makes Vzz more positive, but uneven p orbitals, which aren't counted, often outweigh it.", "The remaining notes are on the crystal's structure and ground state.", "The crystal has moments on Os, which has no U, and in our tests on such compounds so narrow a gap in r²SCAN+U was typically a seventh of HSE06's."]}, "run_times": {"this_property": ["r²SCAN+U single point with electric field gradients (18 atoms, 256 k-points, spin-polarised): 2.3 min on 4 vCPUs (Intel Xeon).", "r²SCAN+U single point (18 atoms, 256 k-points, spin-polarised): 37 s on 16 vCPUs (Intel Xeon).", "Together these used 19 vCPU-minutes."]}}